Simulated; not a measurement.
{"formula": "RbAuBrCl2", "space_group": "C2/m", "property": "band gap", "method": {"name": "HSE06, without phonons or spin–orbit coupling, but for the values that name the coupling", "program": "dft", "known_error": "In our one test on a compound with trivalent Cu, Ag or Au, the mixed-valent AgO, HSE06's gap was a few tenths of an eV narrower than the measured one, though it often overstates other metals' gaps between d levels."}, "notes": ["HSE06's band edges were sought on its k-mesh, at points where the ground state's bands lie at or near their edges, and where its own levels pointed to a narrower gap. So a place that symmetry doesn't fix is usually taken from those bands, and is only rough.", "The change that spin–orbit coupling makes to the gap is from HSE06 made self-consistent with it.", "Coordinates of k are in the reciprocal axes of the conventional cell."], "structure": {"cell": {"a": 12.318, "b": 7.006, "c": 7.819, "beta": 117.89}, "sites": [["Rb", "4i", 0.2274, 0, 0.7112], ["Au", "2a", 0, 0, 0], ["Au", "2d", 0, 0.5, 0.5], ["Br", "4i", 0.223, 0, 0.1486], ["Cl", "8j", 0.0335, 0.2647, 0.3179]], "relaxed_in": "r²SCAN+rVV10", "starting_structure": "a calculated one, made by putting other elements into a structure from the Materials Project or the Crystallography Open Database and relaxing it with the learned potential PET-OMat"}, "values": {"band_gap_eV": 1.14, "gap_type": "indirect", "valence_top_at": "near k = (0.45, 0, −0.39)", "conduction_bottom_at": "near k = (0, 0.5, 0)", "least_direct_gap_eV": 1.23, "least_direct_gap_at": "near k = (0, 0.46, 0)", "band_gap_with_spin_orbit_eV": 1.13, "least_direct_gap_with_spin_orbit_eV": 1.21}, "ground_state": {"method": "r²SCAN+rVV10", "program": "dft", "energy_above_hull_meV_per_atom": 10, "band_gap_eV": 0.66, "band_gap_with_spin_orbit_eV": 0.62, "magnetic_order": "none"}, "notes_on_the_results": {"notes": ["In hindsight, the test on AgO probably shows no error of HSE06's."]}, "run_times": {"this_property": ["HSE06 single point with band energies, 2 runs (10 atoms): 8 s (16 k-points, bands at 2 k-points) and 30 s (48 k-points, bands at 8 k-points) on 16 vCPUs.", "HSE06+SOC single point with band energies (10 atoms, 16 k-points, bands at 2 k-points): 41 s on 16 vCPUs (AMD EPYC).", "Together these used 21 vCPU-minutes."]}}